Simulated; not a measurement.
{"formula": "AgFe(CO3)2", "space_group": "R-3", "property": "orbital make-up of the electronic states", "method": {"name": "r²SCAN+U (U = 2.5 eV on Fe), with Löwdin's projections of the states", "program": "our DFT code", "known_error": "In our tests on eleven compounds of Cr to Ni, VASP's U, which acts on other orbitals than our DFT code's, gave the d states 1 to 9 points more of the valence edge, in one made the lowest empty state another band's, and moved the d states' centre up by up to 0.4 eV and the anion's p down by up to 0.6 in the five where those were compared, while another choice of orbitals often changes a share by 10 to 60% of itself."}, "notes": ["Our DFT code projects the states on free atoms' orbitals, made orthogonal by Löwdin's method, and our own script averages over energy, so counts and shares are approximate.", "A shell's centre is the mean energy of the middle 80% of its filled states, over all its element's atoms, and its marks are the means around their 10% and 90% points. Its count includes its share of the bonds, so a formally empty shell has one too.", "What a shell has below the lowest energy that is counted, as in the 2s bands of N, O and F, is left out, so its count can be short.", "Energies are from the valence-band top, and states are counted down to −12 eV. A shell may have gaps between its marks, so its centre is a mean and needn't be a level. Weight in a distant band can pull a mark far out, and the centre too.", "The U lowers the filled states of the shell that it acts on and raises the empty ones, so these figures depend on its size.", "The shares of the highest filled and the lowest empty state are means over any states that are degenerate with them. Those within 0.3 eV can differ, since a flatter band nearby can outweigh that state.", "The rest of the states lies in shells that aren't named, such as most elements' outer s, or in no orbital, as between the atoms. Most metals' empty p shells aren't projected on, so their neighbours' counts and shares take in part of that weight.", "The remaining notes are on the crystal's structure and ground state.", "A non-collinear magnetic order, of which none was calculated, may be lower.", "In our tests on oxides, the gap in r²SCAN with a U missed measured ones by 0.5 eV on average, and was about as often too wide as too narrow.", "r²SCAN+U can choose the wrong magnetic order, or give one to a crystal that really has none."], "structure": {"cell": {"a": 4.797, "c": 16.345}, "sites": [["Ag", "3a", 0, 0, 0], ["Fe", "3b", 0, 0, 0.5], ["C", "6c", 0, 0, 0.2366], ["O", "18f", 0.0418, 0.2861, 0.2378]], "relaxed_in": "r²SCAN+U (U = 2.5 eV on Fe)", "starting_structure": "a calculated one from the Alexandria database"}, "values": {"filled_shells": {"Ag 4d": {"electrons_per_atom": 9.9, "centre_eV": -1.08, "lower_mark_eV": -2.8, "upper_mark_eV": -0.2}, "Fe 3d": {"electrons_per_atom": 5.6, "centre_eV": -6.7, "lower_mark_eV": -9.0, "upper_mark_eV": -2.8}, "C 2p": {"electrons_per_atom": 1.4, "centre_eV": -7.18, "lower_mark_eV": -8.4, "upper_mark_eV": -5.1}, "O 2p": {"electrons_per_atom": 4.8, "centre_eV": -4.44, "lower_mark_eV": -8.7, "upper_mark_eV": -1.5}}, "shares_within_0.3_eV_of_the_valence_band_top_percent": {"Ag 4d": 66, "O 2p": 29, "Fe 3d": 2, "C 2p": 1, "the rest": 2}, "shares_within_0.3_eV_of_the_conduction_band_bottom_percent": {"Fe 3d": 89, "O 2p": 8, "C 2p": 1, "Ag 4d": 1, "the rest": 1}, "shares_of_the_highest_filled_state_percent": {"Ag 4d": 56, "O 2p": 42, "C 2p": 1, "Fe 3d": 1, "the rest": 1}, "shares_of_the_lowest_empty_state_percent": {"Fe 3d": 91, "O 2p": 5, "C 2p": 3, "the rest": 1}}, "ground_state": {"method": "r²SCAN+U", "program": "our DFT code", "energy_above_hull_meV_per_atom": 0, "magnetic_order": "antiferromagnetic"}, "run_times": {"this_property": ["Our DFT code, r²SCAN+U single point with density of states (20 atoms, 120 k-points, 960-point k-mesh for the density of states, spin-polarised): 1.7 min on 16 vCPUs (AMD EPYC)."]}}